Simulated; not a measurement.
{"formula": "K2MoF5", "space_group": "C2/c", "property": "electric field gradients and quadrupole couplings", "method": {"name": "r²SCAN+U (U = 2.7 eV on Mo)", "program": "dft", "known_error": "In our tests on 74 crystals, none a known magnet or with a U, 83 quadrupole couplings lay typically 10% from the measured ones, but small ones can be far off, and in four salts with nearly degenerate d orbitals Fe's Mössbauer splittings were mostly 1.6 to 3 times too large."}, "notes": ["The gradients are for atoms at rest. Vzz is the tensor's principal value of largest size. A coupling is the size of eQVzz/h, for the isotope's tabulated quadrupole moment Q (Stone, IAEA, INDC(NDS)-0833, 2021). A site's number counts its element's sites in the structure's order.", "The gradients are those of the magnetic state, whose order, uneven filling of the orbitals or slight distortion can give a site a gradient or an asymmetry that the structure's symmetry forbids. Where it makes a site's atoms differ, the largest is given. An NQR line leaves out the hyperfine field of that order, which would split it.", "The remaining notes are on the crystal's structure and ground state.", "The gap in r²SCAN+U may be too narrow, but a U on Mo or W can also open a gap in a crystal that is really a metal.", "r²SCAN+U can choose the wrong magnetic order, or give one to a crystal that really has none."], "caution": "The crystal's structure or ground state is in some doubt; see the notes after the results.", "structure": {"cell": {"a": 12.22, "b": 6.037, "c": 8.068, "beta": 109.14}, "sites": [["K", "8f", 0.1724, 0.4723, 0.3365], ["Mo", "4a", 0, 0, 0], ["F", "4e", 0, 0.1, 0.25], ["F", "8f", 0.1269, 0.2369, 0.5891], ["F", "8f", 0.1317, 0.2253, 0.0403]], "relaxed_in": "r²SCAN+U (U = 2.7 eV on Mo)", "starting_structure": "a calculated one from the Alexandria database"}, "values": {"sites": {"K": {"Vzz_1e21_V_per_m2": 1.8, "asymmetry": 0.27, "Vzz_axis": "at 78° to its shortest bond (to F)", "isotope": "39K", "quadrupole_coupling_size_MHz": 2.63, "highest_NQR_line_MHz": 1.33}, "Mo": {"Vzz_1e21_V_per_m2": 8.91, "asymmetry": 0.28, "isotope": "95Mo", "quadrupole_coupling_size_MHz": 4.74, "highest_NQR_line_MHz": 1.4}, "F1": {"Vzz_1e21_V_per_m2": 10.1, "asymmetry": 0.31}, "F2": {"Vzz_1e21_V_per_m2": 7.25, "asymmetry": 0.08}, "F3": {"Vzz_1e21_V_per_m2": 7.15, "asymmetry": 0.07}}}, "ground_state": {"method": "r²SCAN+U", "program": "dft", "energy_above_hull_meV_per_atom": 0, "magnetic_order": "antiferromagnetic"}, "notes_on_the_results": {"notes": ["The remaining notes are on the crystal's structure and ground state.", "In rougher runs, whose k-points may differ, another magnetic order lies only 2.5 meV per Mo above the one that is given, and has a gap in r²SCAN+U that is about 0.3 eV narrower."]}, "run_times": {"this_property": ["r²SCAN+U single point with electric field gradients (16 atoms, 144 k-points, spin-polarised): 30 s on 16 vCPUs (AMD EPYC)."]}}